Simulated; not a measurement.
{"formula": "C8H18N3S3V", "space_group": "P2_1", "property": "Bader charges", "method": {"name": "r²SCAN+rVV10, with Bader's analysis of the density", "program": "our DFT code", "known_error": "In our tests on over 100 crystals, our DFT code's and VASP's mean charges of an element differed by 0.01 e in the median, and by about 0.3 e at most, in perchlorates, where our DFT code's match a calculation with all the electrons."}, "notes": ["Sites are numbered by element in the order of the structure's list, and are given only where an element's atoms differ by 0.05 e or more.", "A Bader charge is not an oxidation state: in a salt it's usually smaller, and in an alloy it also counts how the atoms share the space.", "Our own script averages the atoms' charges, and gives any maximum of the density on a bond between two like atoms of a non-metal or metalloid to those atoms.", "The remaining notes are on the crystal's structure and ground state.", "In a crystal of molecules, the gap in r²SCAN+rVV10 was typically 35 to 45% narrower than by G₀W₀ in our tests."], "values": {"mean_charges_e": {"N": -0.8, "H": 0.04, "V": 1.72, "C": 0.16, "S": -0.46}, "charges_of_unlike_sites_e": {"N1": -1.1, "N2": -0.6, "N3": -0.7, "H1": 0.05, "H2": 0.03, "H3": 0.07, "H4": 0.05, "H5": 0.01, "H6": 0.06, "H7": 0.03, "H8": 0.03, "H9": 0.06, "H10": 0.01, "H11": 0.05, "H12": 0.06, "H13": 0.05, "H14": 0.05, "H15": 0.04, "H16": 0.05, "H17": 0.05, "H18": 0.05, "C1": 0.31, "C2": 0.3, "C3": -0.1, "C4": -0.09, "C5": 0.31, "C6": -0.1, "C7": 0.3, "C8": 0.3}, "mean_basin_volumes_Å3": {"N": 10.7, "H": 6.3, "V": 9.0, "C": 8.4, "S": 29.5}}, "structure": {"cell": {"a": 7.282, "b": 11.413, "c": 7.49, "beta": 90.72}, "sites": [["N", "2a", 0.0656, 0, 0.2085], ["N", "2a", 0.277, 0.4874, 0.1967], ["N", "2a", 0.3617, 0.4842, 0.3514], ["H", "2a", -0.0233, 0.7475, 0.7572], ["H", "2a", 0.0974, 0.086, 0.4571], ["H", "2a", 0.0426, 0.2187, 0.6835], ["H", "2a", 0.1198, 0.5225, 0.5832], ["H", "2a", 0.1873, 0.8824, 0.3928], ["H", "2a", 0.1763, 0.8336, 0.1666], ["H", "2a", 0.1386, 0.3398, 0.57], ["H", "2a", 0.159, 0.7318, 0.6088], ["H", "2a", 0.216, 0.1458, 0.1243], ["H", "2a", 0.3454, 0.0429, 0.2522], ["H", "2a", 0.3633, 0.9118, -0.0072], ["H", "2a", 0.4109, 0.0554, 0.9207], ["H", "2a", 0.3777, 0.3022, 0.3476], ["H", "2a", 0.3638, 0.666, 0.359], ["H", "2a", 0.4139, 0.1021, 0.6215], ["H", "2a", 0.4048, 0.8734, 0.6556], ["H", "2a", 0.4649, 0.3703, 0.5458], ["H", "2a", 0.432, 0.5963, 0.5626], ["V", "2a", 0.1394, 0.4931, 0.0167], ["C", "2a", 0.0097, 0.5721, 0.6454], ["C", "2a", 0.101, 0.8789, 0.2712], ["C", "2a", 0.074, 0.3121, 0.6939], ["C", "2a", 0.0839, 0.6873, 0.7142], ["C", "2a", 0.2399, 0.0526, 0.1472], ["C", "2a", 0.3044, 0.9991, 0.9751], ["C", "2a", 0.4566, 0.376, 0.4001], ["C", "2a", 0.4417, 0.5936, 0.417], ["S", "2a", 0.1143, -0.0093, 0.8145], ["S", "2a", 0.2377, 0.3279, 0.8791], ["S", "2a", 0.2419, 0.6648, 0.9027]], "relaxed_in": "r²SCAN+rVV10", "starting_structure": "a measured one from the Crystallography Open Database"}, "ground_state": {"method": "r²SCAN+rVV10", "program": "our DFT code", "energy_above_hull_meV_per_atom": 168, "magnetic_order": "none"}, "notes_on_the_results": {"notes": ["The remaining notes are on the crystal's structure and ground state.", "Its volume ends 6% smaller than in the measured structure from which it began. The calculation leaves out thermal and zero-point expansion."]}, "run_times": {"this_property": ["Our DFT code, r²SCAN+rVV10 single point with Bader charges (66 atoms, 72 k-points): 63 s on 16 vCPUs (Intel Xeon)."]}}